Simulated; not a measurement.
{"formula": "Zr2Co5B4", "space_group": "Fmmm", "property": "relaxed structure and formation energy", "method": {"name": "r²SCAN", "program": "dft", "known_error": "On alloys and other crystals with few anions or none in our tests, it missed measured formation enthalpies by 0.05 eV per atom and volumes by 1.5% on average. Its competing phases and elements may have used any of our builds. Put on one zero, their energies agreed within 0.13 meV per atom in nine of ten, but about one magnetic run in fifty ended in another state."}, "notes": ["A learned potential took the relaxation's first steps, and DFT finished it. No distortion of lower symmetry was looked for, except any that an order of spins or orbitals brings, so the crystal may be unstable against one.", "The hull is built from a list of measured and predicted phases of these elements, in the same method. Most of those were relaxed by a learned potential and then loosely by DFT, which in a few left the potential's cell as it was.", "In our tests the cohesive energies of 22 transition metals missed by 0.4 eV per atom on average, and a compound carries its elements' errors in proportion.", "The states at the Fermi level are averaged over about 0.1 eV.", "A label such as Co1 counts that element's sites, in the structure's order.", "The formation energy is relative to ω-Zr (lower in r²SCAN than its usual form), ferromagnetic fcc Co (lower in r²SCAN than its usual form) and α-rhombohedral B.", "Our list of phases has no other structure of this formula, so none was compared.", "r²SCAN puts the magnetic metals Cr, Fe and Co too low in energy beside many of their compounds, so one that has been made can seem unstable, most of all where that element is among its competing phases. In our tests, the formation energies of CoSb, Co₂P, Zr₂Co, HfCo₂, FeGe, FeSi and Cr₃Si lay about 0.1 to 0.2 eV per atom above measured ones, but those of Pt's alloys with Cr or Fe (CrPt₃, FePt, FePt₃ and Fe₃Pt) lay about as far below."], "values": {"formation_energy_eV_per_atom": -0.475, "energy_above_hull_meV_per_atom": 105, "cohesive_energy_eV_per_atom": 5.91, "band_gap_eV": 0.0, "states_at_fermi_level_per_eV_per_atom": 0.42, "unenhanced_sommerfeld_coefficient_mJ_per_K2_per_mol_of_atoms": 0.98, "density_g_per_cm3": 7.55, "volume_Å3_per_atom": 10.41, "magnetic_order": "none", "dimensions_of_bonding": 3, "is_polar": false, "nearest_neighbours_Å": {"Co–B": 1.94, "Zr–B": 2.64}, "neighbours": {"Zr": "6 B (2 at 2.64 and 4 at 2.76 Å), 10 Co (4 at 2.76, 2 at 2.89 and 4 at 2.95 Å) and 3 Zr (1 at 3.08 and 2 at 3.31 Å) [2 more B at 3.14 Å]", "Co1": "4 B at 1.94 Å, 4 Co at 2.52 Å and 4 Zr at 2.89 Å", "Co2": "4 B at 2.12 Å, 6 Co (2 at 2.44, 2 at 2.52 and 2 at 2.66 Å) and 4 Zr at 2.95 Å", "Co3": "4 B at 1.95 Å, 4 Co (2 at 2.44 and 2 at 2.66 Å) and 4 Zr at 2.76 Å [CoB₄ tetrahedron, angles 102 to 123°]", "B": "5 Co (1 at 1.94, 2 at 1.95 and 2 at 2.12 Å) and 3 Zr (1 at 2.64 and 2 at 2.76 Å)"}, "lowest_mixture_of_other_formulas": [{"formula": "ZrB2", "space_group": "P6/mmm", "share_of_atoms": 0.545, "formation_energy_eV_per_atom": -1.063, "structure_is_from": "the Materials Project"}, {"formula": "Co", "share_of_atoms": 0.455}], "energy_above_that_mixture_meV_per_atom": 105}, "structure": {"cell": {"a": 4.885, "b": 8.822, "c": 10.626}, "sites": [["Zr", "8i", 0, 0, 0.355], ["Co", "4a", 0, 0, 0], ["Co", "8e", 0.25, 0.25, 0], ["Co", "8f", 0.25, 0.25, 0.25], ["B", "16m", 0, 0.1447, 0.1374]], "relaxed_in": "r²SCAN", "before_relaxation": {"source": "a calculated one from the Alexandria database", "space_group": "Fmmm", "cell": {"a": 4.915, "b": 8.879, "c": 10.715}, "sites": [["Zr", "8i", 0, 0, 0.3552], ["Co", "4a", 0, 0, 0], ["Co", "8e", 0.25, 0.25, 0], ["Co", "8f", 0.25, 0.25, 0.25], ["B", "16m", 0, 0.1433, 0.138]]}}, "notes_on_the_results": {"notes": ["No lower state came from starting with parallel or opposed spins. The first, coarse run had moments, which died in the relaxation."]}, "run_times": {"relaxation_and_ground_state": ["The learned potential PET-OMat, first guess at the structure, which DFT may not use (11 atoms): 11 s on 4 vCPUs (Intel Xeon).", "r²SCAN single point, 3 runs (11 atoms): from 15 s (8×8×8 k-mesh, light settings) to 27 s (720 k-points) on 4 vCPUs (Intel Xeon), summing to 68 s.", "r²SCAN single point, 13 runs (spin-polarised, light settings): from 11 s (11 atoms, 8×8×8 k-mesh) to 2.6 min (22 atoms, 256 k-points) on 16 vCPUs (Intel Xeon), summing to 7.2 min.", "r²SCAN relaxation, 2 runs (11 atoms, 384 k-points, spin-polarised, 6 steps): 28 to 31 s each on 16 vCPUs (Intel Xeon).", "r²SCAN single point with band energies (11 atoms, 8×8×8 k-mesh, bands at 313 k-points): 16 s on 16 vCPUs (Intel Xeon).", "Together these used 2.3 vCPU-hours."]}}